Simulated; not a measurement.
{"formula": "CdZnSi2As4", "space_group": "I-4", "property": "infrared spectrum", "method": {"name": "r²SCAN, from the harmonic vibrations at Γ and the Born charges", "program": "dft", "known_error": "In our tests of r²SCAN on 200 measured infrared and Raman lines of 41 crystals, half of the frequencies were within 1.6% and nine in ten within 7%, soft ones worst, but no intensity was compared with a measurement."}, "notes": ["By symmetry, the optical modes are 3A, seen in Raman spectra alone; and 6B + 6E, seen in both Raman and infrared spectra.", "The lines are at their harmonic, transverse frequencies. Stability away from Γ wasn't calculated. Only some are described one by one, mostly the strongest. Intensities are areas, averaged over directions and for a mole of the formula as it's written. A relative one has the largest as 100. Brackets give the direction of the field that is absorbed. Only the main shares of the kinetic energy are given. A line with no motion named may still stretch bonds.", "The remaining notes are on the crystal's structure and ground state.", "The gap in r²SCAN is typically 20 to 30% too narrow, by our tests."], "structure": {"cell": {"a": 5.753, "c": 10.969}, "sites": [["Cd", "2a", 0, 0, 0], ["Zn", "2c", 0, 0.5, 0.25], ["Si", "2b", 0, 0, 0.5], ["Si", "2d", 0, 0.5, 0.75], ["As", "8g", 0.2232, 0.2391, 0.63]], "relaxed_in": "r²SCAN", "starting_structure": "a calculated one from the Open Quantum Materials Database"}, "values": {"infrared_active_lines": 12, "strongest_line_cm-1": 389, "its_intensity_km_per_mol": 796, "total_intensity_km_per_mol": 1707, "highest_polar_longitudinal_frequency_cm-1": 402, "lines": [{"frequency_cm-1": 63, "symmetry": "E (⊥ c)", "relative_intensity": 0, "raman_active": true, "kinetic_energy": "As 39%, Cd 36%, Zn 22%"}, {"frequency_cm-1": 127, "symmetry": "E (⊥ c)", "relative_intensity": 6, "raman_active": true, "kinetic_energy": "As 58%, Zn 17%, Si 16%"}, {"frequency_cm-1": 189, "symmetry": "E (⊥ c)", "relative_intensity": 18, "raman_active": true, "kinetic_energy": "As 50%, Cd 25%, Zn 18%"}, {"frequency_cm-1": 212, "symmetry": "E (⊥ c)", "relative_intensity": 16, "raman_active": true, "kinetic_energy": "As 60%, Zn 31%", "motion": "stretches Zn–As"}, {"frequency_cm-1": 218, "symmetry": "B (∥ c)", "relative_intensity": 14, "raman_active": true, "kinetic_energy": "As 76%, Cd 18%"}, {"frequency_cm-1": 226, "symmetry": "B (∥ c)", "relative_intensity": 2, "raman_active": true, "kinetic_energy": "As 69%, Zn 26%", "motion": "stretches Zn–As"}, {"frequency_cm-1": 364, "symmetry": "B (∥ c)", "relative_intensity": 39, "raman_active": true, "kinetic_energy": "Si 76%, As 24%", "motion": "stretches Si–As"}, {"frequency_cm-1": 369, "symmetry": "E (⊥ c)", "relative_intensity": 6, "raman_active": true, "kinetic_energy": "Si 83%, As 17%", "motion": "stretches Si–As"}, {"frequency_cm-1": 389, "symmetry": "E (⊥ c)", "relative_intensity": 100, "raman_active": true, "kinetic_energy": "Si 80%, As 20%", "motion": "stretches Si–As"}, {"frequency_cm-1": 394, "symmetry": "B (∥ c)", "relative_intensity": 14, "raman_active": true, "kinetic_energy": "Si 88%", "motion": "stretches Si–As"}], "all_absorbing_lines_cm-1": [63, 86, 107, 127, 189, 212, 218, 226, 364, 369, 389, 394], "their_relative_intensities": [0, 0, 0, 6, 18, 16, 14, 2, 39, 6, 100, 14]}, "ground_state": {"method": "r²SCAN", "program": "dft", "energy_above_hull_meV_per_atom": 12, "magnetic_order": "none"}, "notes_on_the_results": {"notes": ["The Born charges, as means over directions and each element's atoms, are 1.96 for Cd, 2.02 for Zn, 1.96 for Si and −1.97 for As."]}, "run_times": {"this_property": ["r²SCAN DFPT Γ-point phonons, permittivity and Born charges with their ground state (8 atoms, 128 k-points, 960-point k-mesh for the field's response in a reduced basis): 10 min on 16 vCPUs (Intel Xeon)."]}}